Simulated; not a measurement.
{"formula": "Hf5Sn3S", "space_group": "P6_3/mcm", "property": "electric field gradients and quadrupole couplings", "method": {"name": "r²SCAN", "program": "dft", "known_error": "In our tests on 74 crystals, 83 quadrupole couplings of various elements lay typically 10% from the measured ones, and within 25% four times in five, though small ones can be far off."}, "notes": ["The gradients are for atoms at rest. Vzz is the tensor's principal value of largest size. A coupling is the size of eQVzz/h, for the isotope's tabulated quadrupole moment Q (Stone, IAEA, INDC(NDS)-0833, 2021). A site's number counts its element's sites in the structure's order.", "Spin–orbit coupling is left out, which can move the gradients at and beside Hf and Sn. In our tests it moved some heavy elements' by next to nothing, and Bi's in Bi₂Se₃ by over half."], "caution": "Some of these results are doubtful; see the notes after them.", "structure": {"cell": {"a": 8.451, "c": 5.908}, "sites": [["Hf", "4d", "1/3", "2/3", 0], ["Hf", "6g", 0.2551, 0, 0.25], ["Sn", "6g", 0.6017, 0, 0.25], ["S", "2b", 0, 0, 0]], "relaxed_in": "r²SCAN", "starting_structure": "a guess, made by putting other elements into another crystal's structure, and relaxing or resizing it with learned potentials"}, "values": {"sites": {"Hf1": {"Vzz_1e21_V_per_m2": -10.1, "asymmetry": 0.0, "isotope": "177Hf", "quadrupole_coupling_size_MHz": 824, "highest_NQR_line_MHz": 177}, "Hf2": {"Vzz_1e21_V_per_m2": 9.95, "asymmetry": 0.81, "isotope": "177Hf", "quadrupole_coupling_size_MHz": 811, "highest_NQR_line_MHz": 162}, "Sn": {"Vzz_1e21_V_per_m2": 12.2, "asymmetry": 0.56}, "S": {"Vzz_1e21_V_per_m2": -3.86, "asymmetry": 0.0, "Vzz_axis": "along c", "isotope": "33S", "quadrupole_coupling_size_MHz": 6.48, "highest_NQR_line_MHz": 3.24}}}, "ground_state": {"method": "r²SCAN", "program": "dft", "energy_above_hull_meV_per_atom": 0, "magnetic_order": "none"}, "notes_on_the_results": {"notes": ["By Löwdin's projections, S's p orbital along the axis of Vzz holds 1.54 electrons, and the two across it 1.50 each on average. These counts move charge from anions to cations, so they compare only between sites with like neighbours, and to about 0.03 electron. In our tests an imbalance of under 0.2 electron followed the gradient poorly.", "At Hf1, Hf2 and Sn, a coarser mesh of k-points may change the gradient by up to a quarter, or by 0.04 × 10²¹ V/m² where it is small.", "Where the asymmetry is near 1, Vzz's sign and axis say little."]}, "run_times": {"this_property": ["r²SCAN single point with electric field gradients, 2 runs (18 atoms): 19 s (324 k-points) and 38 s (704 k-points) on 16 vCPUs (Intel Xeon).", "r²SCAN single point (18 atoms, 324 k-points): 45 s on 16 vCPUs (Intel Xeon).", "Together these used 27 vCPU-minutes."]}}